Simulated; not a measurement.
{"formula": "ZnAu2GeTe4", "space_group": "I-42m", "property": "electric field gradients and quadrupole couplings", "method": {"name": "r²SCAN+rVV10", "program": "dft", "known_error": "These runs use's own PAW data, which differ from the ground state's."}, "notes": ["The gradients are for atoms at rest. Vzz is the tensor's principal value of largest size. A coupling is the size of eQVzz/h, for the isotope's tabulated quadrupole moment Q (Stone, IAEA, INDC(NDS)-0833, 2021).", "Spin–orbit coupling is left out, which can move the gradients at and beside Au and Te. In our tests it moved some heavy elements' by next to nothing, and Bi's in Bi₂Se₃ by over half."], "caution": "Some of these results are doubtful; see the notes after them.", "values": {"sites": {"Zn": {"Vzz_1e21_V_per_m2": 1.67, "asymmetry": 0.0, "isotope": "67Zn", "quadrupole_coupling_size_MHz": 4.93, "highest_NQR_line_MHz": 1.48}, "Au": {"Vzz_1e21_V_per_m2": -3.38, "asymmetry": 0.0, "Vzz_axis": "along c", "isotope": "197Au", "quadrupole_coupling_size_MHz": 44.7, "highest_NQR_line_MHz": 22.4}, "Ge": {"Vzz_1e21_V_per_m2": 1.37, "asymmetry": 0.0, "isotope": "73Ge", "quadrupole_coupling_size_MHz": 6.49, "highest_NQR_line_MHz": 1.08}, "Te": {"Vzz_1e21_V_per_m2": 38.7, "asymmetry": 0.2}}}, "structure": {"cell": {"a": 6.155, "c": 12.488}, "sites": [["Zn", "2a", 0, 0, 0], ["Au", "4d", 0, 0.5, 0.25], ["Ge", "2b", 0, 0, 0.5], ["Te", "8i", 0.2488, 0.2488, 0.3772]], "relaxed_in": "r²SCAN+rVV10", "starting_structure": "a calculated one from the Open Quantum Materials Database"}, "ground_state": {"method": "r²SCAN+rVV10", "program": "dft", "energy_above_hull_meV_per_atom": 99, "magnetic_order": "none"}, "notes_on_the_results": {"notes": ["By Löwdin's projections in the DFT code, Au's d orbitals hold 9.78 electrons, and dxy + dx²−y² − (dxz + dyz)/2 − dz² is −0.01, with z along the axis of Vzz. These counts move charge from anions to cations, so they compare only between sites with like neighbours, and to about 0.03 electron. A positive imbalance makes Vzz more positive, but uneven p orbitals, which aren't counted, often outweigh it.", "The gradient at Au is less sure than the known error says. Those of linear gold(I) were 11 to 38% too small, and those of square-planar gold(III) up to 1.9 mm/s off, most of all where the measured one is near zero.", "At Zn, Ge and Te, a coarser mesh of k-points may change the gradient by up to a quarter, or by 0.04 × 10²¹ V/m² where it is small."]}, "run_times": {"this_property": ["r²SCAN+rVV10 single point with electric field gradients (8 atoms, 2,025 k-points): 3.2 min on 4 vCPUs (Intel Xeon).", "r²SCAN+rVV10 single point with electric field gradients on a coarser k-mesh as a check (8 atoms, 864 k-points): 82 s on 4 vCPUs (Intel Xeon).", "r²SCAN+rVV10 single point (8 atoms, 392 k-points): 49 s on 4 vCPUs (AMD EPYC).", "Together these used 22 vCPU-minutes."]}}